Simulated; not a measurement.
{"material": "amorphous SiO₂/largely crystalline HfO₂ with an oxide layer of 75% Zr and 25% Pr", "family": "dipole layers between amorphous silica and largely crystalline hafnia", "design": {"dopant": "Pr", "codopant": "Zr", "share": 75}, "added_cations_1e14_per_cm2": {"Pr": 1.81, "Zr": 5.44}, "method": "Learned potentials made this structure. NEP89 quenched the two films, and PET-MAD relaxed them, and then, with every mass set to 25 u, melted the middle of the stack at 5000 K, held it at 3200 K for 4.5 ps, cooled it to 1400 K in 9 ps and then to 100 K, and relaxed it. r²SCAN in our DFT code at 500 eV (PAW, Γ point, dipole correction) then relaxed it for up to 12 steps, towards 0.12 eV/Å. Atoms tagged 0 stayed where the potentials put them, and those tagged 2 moved as one body. The undoped stacks' and crystalline oxides' values were calculated beforehand in our DFT code, with the same PAW files. A threshold shift is the vacuum step of a blank, which is the same stack with a layer of HfO₂, less this stack's. The learned potential is poor for open 4f shells, so it melted La in place of Pr, and only the DFT relaxation tells the two apart. There Pr is trivalent, with its 4f electrons held in the core, so their levels are left out of the gap.", "check_against_measurements": "This method missed its check: for six elements, differences between mean shifts were 0.32 V off, where 0.25 was allowed and predicting no change gives 0.44. That supports a large change's direction, and not its size. The other quantities are unchecked. No measured shift was compared for Pr. No measured shift was compared for Zr.", "limits": "There is no silicon channel, gate metal or fixed charge, and the layer was put at the interface by hand. The potentials have no explicit long-range electrostatics. PET-MAD's energies favour large dipoles more than r²SCAN's do, so it probably exaggerates differences between layers. The slab's free faces can set its gap. The melt's height is fixed by an assumed volume for each oxide, which the added thickness mostly repeats.", "note": "This is one small glass. Its step scatters from glass to glass by 0.6 to 1.2 V, depending on the layer, so only the mean of many is a prediction. A state's shares are as our DFT code divides it among the atoms, and another division would give other shares.", "caution": "Some of these results are doubtful; see the notes after them.", "zero_of_the_shifts": "The blank only adds HfO₂ to HfO₂, which should shift nothing, yet its vacuum step lies 0.26 ± 0.05 V from that of the stack with no layer, for an unknown cause. So the zero of these shifts is unsure by about that much, and those from the blank were mostly more negative than the measured ones.", "threshold_shift_of_all_cells_V": {"mean": -0.261, "standard_error": 0.068, "cells": 128, "mean_from_the_stack_with_no_layer": 0.004}, "r2SCAN": {"vacuum_step_hafnia_less_silica_eV": -1.108, "slab_gap_eV": 4.218, "highest_filled_state_shares": {"O": 0.95, "Si": 0.01, "Hf": 0.01, "Zr": 0.02, "Pr": 0.01}, "lowest_empty_state_shares": {"O": 0.41, "Si": 0.01, "Hf": 0.08, "Zr": 0.45, "Pr": 0.06}, "threshold_shift_V": 0.561, "largest_force_left_eV_per_angstrom": 0.227, "dopants": {"Pr": {"effective_coordination_number": 4.78, "oxygen_bond_angstrom": 2.388, "share_of_its_oxygens_on_Si": 0.64, "share_of_its_oxygens_on_Hf": 0.27}, "Zr": {"effective_coordination_number": 5.29, "oxygen_bond_angstrom": 2.083, "share_of_its_oxygens_on_Si": 0.33, "share_of_its_oxygens_on_Hf": 0.56}}, "Si_O_Si_bridges": 42, "oxygens_on_one_Si": 12, "O_O_bonds": 0}, "structure_from_the_learned_potentials": {"cell_angstrom": [10.5, 10.5, 29.0], "elements": "O O Si Si O O O O O Si O O O Si Si Si O O Si O Si O O Si O Si O Si O O O O O O O Si Si O Si O Si Si Si O O O Si Si O Si O O O O Si O O Si O O O O O O Si O O O O O Si O Hf O O O O Hf Hf Hf O O O O O Hf O Hf O Hf O O O O Hf Hf O O Hf O O O Hf Hf Hf O O O O Hf O O Hf O O Hf Hf O O O O O O O O Hf O Hf O O O O Hf O O O Hf Hf O Hf O O Hf O Zr Pr O O O O O O Zr O O O O O O Zr O Zr O Zr Pr Zr O", "tags": "01011100010100111110101100111011011000000010000101000001101110110101001122121222111121212111222212121112122211222112112212211112111212212221121211111111111111111111111", "positions_angstrom": [[4.548, 9.423, 6.184], [9.86, 3.447, 9.244], [1.286, 8.733, 8.794], [0.66, 2.588, 9.699], [5.544, 3.058, 12.829], [3.272, 0.381, 10.064], [8.358, 1.677, 8.355], [8.595, 7.397, 7.648], [8.01, 4.345, 7.46], [4.974, 6.271, 10.085], [7.079, 8.586, 5.695], [0.751, 1.389, 10.786], [4.397, 6.359, 8.571], [4.321, 5.8, 7.075], [5.321, 8.344, 11.997], [3.287, 10.127, 13.546], [8.924, 8.609, 10.064], [7.602, 3.798, 10.912], [9.628, 3.874, 14.035], [0.946, 1.65, 8.337], [9.361, 7.339, 9.109], [2.76, 8.645, 8.106], [5.877, 1.255, 9.59], [4.334, 3.703, 11.927], [8.089, 6.135, 5.469], [7.242, 4.876, 6.115], [4.466, 9.546, 12.611], [4.259, 1.568, 9.622], [6.58, 7.087, 20.193], [6.336, 0.711, 5.213], [4.525, 7.662, 10.758], [1.535, 6.096, 11.925], [6.229, 2.314, 7.252], [7.895, 6.072, 12.263], [2.919, 3.931, 12.724], [0.662, 1.818, 6.726], [0.393, 9.435, 6.119], [3.767, 2.085, 8.187], [6.037, 2.273, 5.654], [2.039, 2.406, 6.15], [8.977, 3.139, 7.924], [6.831, 1.205, 8.253], [1.886, 0.229, 10.922], [0.237, 0.528, 5.82], [6.647, 10.227, 7.632], [4.456, 2.57, 5.514], [3.451, 2.866, 6.769], [8.185, 9.477, 11.263], [1.895, 8.942, 5.677], [1.566, 4.504, 11.939], [9.952, 2.892, 6.641], [6.951, 3.549, 5.143], [3.434, 4.455, 7.051], [9.718, 8.455, 5.526], [8.378, 7.651, 6.061], [4.075, 2.647, 10.756], [1.512, 3.771, 10.458], [3.227, 8.516, 6.532], [8.19, 0.586, 11.066], [0.205, 4.155, 12.829], [2.168, 0.19, 12.496], [3.613, 6.975, 6.204], [4.584, 5.082, 11.113], [6.572, 6.106, 9.917], [6.135, 9.835, 6.134], [9.074, 5.986, 9.974], [0.512, 7.299, 8.97], [10.278, 8.049, 14.859], [0.296, 9.447, 7.732], [5.799, 5.492, 6.509], [7.758, 5.408, 10.778], [1.29, 9.363, 10.281], [1.57, 0.134, 22.327], [5.404, 8.888, 21.848], [8.946, 8.834, 18.089], [0.201, 0.138, 23.8], [1.275, 7.181, 20.174], [9.407, 1.884, 23.428], [1.569, 7.134, 22.326], [9.407, 8.882, 23.43], [10.419, 3.149, 15.256], [6.58, 5.361, 18.21], [4.042, 0.175, 20.015], [6.461, 8.798, 18.272], [5.45, 7.137, 23.806], [10.338, 8.897, 19.675], [8.261, 0.134, 23.856], [2.53, 7.17, 18.515], [2.681, 1.884, 22.044], [10.453, 5.374, 19.726], [7.252, 0.105, 16.274], [6.579, 3.654, 20.187], [0.202, 7.137, 23.801], [8.261, 3.635, 23.855], [4.154, 8.883, 23.431], [6.818, 7.134, 22.332], [8.906, 5.256, 14.487], [0.154, 5.39, 21.843], [2.595, 0.181, 18.466], [7.929, 1.884, 22.044], [9.246, 0.184, 19.764], [1.282, 0.122, 20.073], [5.216, 5.427, 19.724], [1.569, 3.634, 22.327], [5.1, 8.92, 19.74], [8.261, 7.133, 23.857], [5.45, 0.136, 23.805], [7.93, 5.385, 22.043], [9.926, 0.024, 15.531], [5.179, 1.881, 19.695], [7.932, 8.884, 22.044], [5.45, 3.636, 23.806], [4.153, 5.384, 23.432], [9.253, 3.584, 19.973], [9.157, 1.943, 17.845], [4.154, 1.883, 23.433], [7.682, 0.027, 18.271], [1.298, 3.612, 20.19], [0.155, 8.888, 21.844], [5.403, 5.389, 21.849], [4.069, 3.709, 19.823], [0.201, 3.636, 23.799], [3.009, 3.635, 23.855], [1.212, 2.059, 18.21], [2.442, 7.084, 16.343], [10.381, 1.89, 19.761], [3.767, 1.827, 18.15], [6.819, 0.133, 22.333], [6.548, 0.174, 20.072], [6.546, 2.015, 18.137], [3.644, 8.95, 18.224], [3.009, 0.134, 23.855], [3.68, 5.483, 16.001], [0.154, 1.889, 21.842], [2.683, 8.884, 22.04], [4.032, 7.116, 19.949], [9.406, 5.384, 23.429], [6.818, 3.635, 22.332], [5.403, 1.89, 21.848], [2.602, 3.644, 18.411], [3.936, 0.748, 14.504], [3.008, 7.134, 23.854], [1.25, 8.808, 15.858], [2.682, 5.384, 22.042], [7.365, 2.121, 12.074], [5.738, 1.669, 15.199], [9.264, 7.145, 19.988], [5.595, 7.237, 13.13], [6.66, 8.967, 11.346], [1.4, 5.37, 18.337], [5.477, 5.251, 15.222], [1.781, 0.236, 16.547], [7.836, 7.122, 18.546], [8.505, 2.844, 13.489], [1.107, 8.698, 18.072], [8.914, 9.11, 12.685], [7.501, 7.843, 15.108], [7.081, 0.6, 13.674], [2.519, 8.987, 14.383], [0.176, 1.606, 16.409], [2.844, 3.802, 16.357], [8.275, 9.67, 14.69], [9.059, 5.379, 18.17], [7.827, 3.684, 18.549], [10.175, 6.995, 12.844], [6.951, 6.228, 14.178], [3.939, 5.554, 17.972]]}, "structure_after_r2SCAN": {"cell_angstrom": [10.5, 10.5, 29.0], "elements": "O O Si Si O O O O O Si O O O Si Si Si O O Si O Si O O Si O Si O Si O O O O O O O Si Si O Si O Si Si Si O O O Si Si O Si O O O O Si O O Si O O O O O O Si O O O O O Si O Hf O O O O Hf Hf Hf O O O O O Hf O Hf O Hf O O O O Hf Hf O O Hf O O O Hf Hf Hf O O O O Hf O O Hf O O Hf Hf O O O O O O O O Hf O Hf O O O O Hf O O O Hf Hf O Hf O O Hf O Zr Pr O O O O O O Zr O O O O O O Zr O Zr O Zr Pr Zr O", "tags": "01011100010100111110101100111011011000000010000101000001101110110101001122121222111121212111222212121112122211222112112212211112111212212221121211111111111111111111111", "positions_angstrom": [[4.548, 9.423, 6.184], [9.886, 3.466, 9.223], [1.286, 8.733, 8.794], [0.697, 2.626, 9.657], [5.596, 2.991, 12.75], [3.228, 0.324, 9.924], [8.358, 1.677, 8.355], [8.595, 7.397, 7.648], [8.01, 4.345, 7.46], [5.048, 6.222, 10.043], [7.079, 8.586, 5.695], [0.766, 1.454, 10.766], [4.397, 6.359, 8.571], [4.321, 5.8, 7.075], [5.483, 8.495, 11.856], [3.403, 10.136, 13.326], [9.019, 8.54, 10.009], [7.554, 3.742, 10.677], [9.716, 3.92, 13.71], [0.946, 1.65, 8.337], [9.383, 7.284, 9.051], [2.76, 8.645, 8.106], [5.873, 1.277, 9.596], [4.394, 3.642, 11.872], [8.089, 6.135, 5.469], [7.242, 4.876, 6.115], [4.55, 9.726, 12.264], [4.238, 1.531, 9.611], [6.73, 7.11, 19.48], [6.336, 0.711, 5.213], [4.608, 7.492, 10.92], [1.731, 6.221, 11.625], [6.229, 2.314, 7.252], [7.889, 5.994, 12.11], [2.993, 4.088, 12.643], [0.662, 1.818, 6.726], [0.393, 9.435, 6.119], [3.767, 2.085, 8.187], [6.037, 2.273, 5.654], [2.039, 2.406, 6.15], [8.977, 3.139, 7.924], [6.831, 1.205, 8.253], [1.886, 0.274, 10.859], [0.237, 0.528, 5.82], [6.647, 10.227, 7.632], [4.456, 2.57, 5.514], [3.451, 2.866, 6.769], [8.178, 9.486, 11.044], [1.895, 8.942, 5.677], [1.7, 4.638, 11.723], [9.952, 2.892, 6.641], [6.951, 3.549, 5.143], [3.434, 4.455, 7.051], [9.718, 8.455, 5.526], [8.378, 7.651, 6.061], [3.97, 2.502, 10.831], [1.634, 3.807, 10.304], [3.227, 8.516, 6.532], [8.345, 0.562, 10.805], [0.243, 4.428, 12.516], [2.244, 0.352, 12.416], [3.613, 6.975, 6.204], [4.743, 4.922, 10.953], [6.636, 6.128, 9.77], [6.135, 9.835, 6.134], [9.13, 5.931, 9.918], [0.512, 7.299, 8.97], [10.242, 7.978, 14.373], [0.296, 9.447, 7.732], [5.799, 5.492, 6.509], [7.757, 5.329, 10.631], [1.255, 9.378, 10.287], [1.734, 0.184, 21.666], [5.568, 8.938, 21.187], [9.137, 9.002, 17.415], [0.365, 0.187, 23.139], [1.422, 7.22, 19.545], [9.571, 1.933, 22.766], [1.733, 7.184, 21.665], [9.571, 8.932, 22.769], [10.65, 3.212, 14.814], [6.722, 5.383, 17.484], [4.221, 0.213, 19.353], [6.633, 8.914, 17.711], [5.614, 7.187, 23.145], [10.487, 8.927, 19.041], [8.425, 0.183, 23.194], [2.671, 7.172, 17.888], [2.846, 1.934, 21.382], [10.557, 5.44, 19.064], [7.372, 0.104, 15.811], [6.75, 3.718, 19.523], [0.366, 7.186, 23.139], [8.425, 3.684, 23.193], [4.318, 8.932, 22.77], [6.982, 7.184, 21.671], [8.924, 5.199, 14.298], [0.318, 5.439, 21.182], [2.778, 0.209, 17.82], [8.094, 1.934, 21.383], [9.423, 0.225, 19.247], [1.469, 0.161, 19.418], [5.4, 5.48, 19.035], [1.733, 3.684, 21.665], [5.238, 8.921, 19.102], [8.425, 7.183, 23.196], [5.614, 0.186, 23.144], [8.094, 5.435, 21.382], [10.014, -0.009, 14.925], [5.334, 1.942, 19.046], [8.096, 8.933, 21.383], [5.614, 3.686, 23.145], [4.318, 5.433, 22.771], [9.42, 3.63, 19.314], [9.306, 1.902, 17.255], [4.318, 1.932, 22.772], [7.881, 0.121, 17.775], [1.464, 3.611, 19.547], [0.319, 8.938, 21.182], [5.568, 5.438, 21.188], [4.237, 3.75, 19.175], [0.365, 3.685, 23.137], [3.173, 3.684, 23.193], [1.377, 2.059, 17.568], [2.432, 7.025, 15.752], [10.556, 1.935, 19.128], [3.947, 1.854, 17.48], [6.983, 0.183, 21.672], [6.72, 0.294, 19.482], [6.678, 2.096, 17.459], [3.79, 8.956, 17.582], [3.173, 0.183, 23.194], [3.642, 5.452, 15.327], [0.318, 1.938, 21.18], [2.847, 8.934, 21.379], [4.175, 7.124, 19.304], [9.57, 5.434, 22.767], [6.982, 3.684, 21.671], [5.567, 1.939, 21.187], [2.741, 3.668, 17.803], [4.038, 0.603, 14.424], [3.172, 7.183, 23.192], [1.269, 8.747, 15.32], [2.846, 5.434, 21.381], [7.415, 1.998, 11.872], [5.836, 1.692, 14.945], [9.406, 7.208, 19.201], [6.078, 7.77, 13.179], [6.637, 9.071, 10.878], [1.535, 5.382, 17.736], [5.493, 5.245, 14.648], [1.846, 0.17, 15.957], [7.967, 7.222, 17.665], [8.682, 2.83, 13.136], [1.244, 8.67, 17.458], [8.756, 9.003, 12.48], [7.709, 7.605, 15.432], [7.136, 0.592, 13.318], [2.625, 8.856, 13.916], [0.318, 1.558, 15.814], [2.898, 3.769, 15.754], [8.36, 9.468, 14.472], [9.212, 5.394, 17.492], [7.996, 3.758, 17.888], [10.186, 6.988, 12.308], [7.103, 6.247, 14.064], [4.061, 5.57, 17.286]]}, "notes_on_the_results": {"known_limit": "Where our DFT code holds a lanthanide's 4f shell in the core, it uses pslibrary's PAW files with an added f projector. That projector was set by agreement with VASP, so a repeat in VASP isn't wholly independent. "}, "run_times": ["melt and quench of 2 cells with the learned potential PET-MAD, 64 runs (167 atoms): 2,138 to 7,939 s each on 4 vCPUs (AMD EPYC, Intel Xeon).", "r²SCAN relaxation in our DFT code, 128 runs (167 atoms): 136 to 1,283 s each on 16 vCPUs (AMD EPYC, Intel Xeon).", "HSE06 single point in our DFT code, 4 runs (167 atoms): 531 to 1,352 s each on 16 vCPUs (AMD EPYC, Intel Xeon)."]}